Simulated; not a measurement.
{"formula": "C7H10Al3FNO12P3", "space_group": "P-1", "property": "effective masses", "method": {"name": "r²SCAN+rVV10 without spin–orbit coupling or phonons, as the bare bands' conductivity masses, averaged over each edge's carriers at 300 K", "program": "The DFT code and BoltzTraP2 26.3.1"}, "notes": ["A carrier's mass is the harmonic mean over directions.", "The distance to the next band is the least at one k-point, among the states within 0.1 eV of the edge.", "A density-of-states mass gives the effective density of states at 300 K, and can lie under the conductivity mass where a band isn't parabolic.", "Values are capped at 50 mₑ. A heavier mass is only rough, and the interpolation's noise can make it far too light.", "Coordinates of k are in the reciprocal axes of the conventional cell.", "The remaining notes are on the crystal's structure and ground state.", "The gap in r²SCAN+rVV10 is typically 20 to 30% too narrow, by our tests."], "caution": "Some of these results are doubtful; see the notes after them.", "values": {"electron_mass_mₑ": "over 50", "electron_masses_by_direction_mₑ": {"at 6° from a": 45, "at 8° from the normal to the ac plane": "over 50", "at 6° from c": "over 50"}, "electron_density_of_states_mass_mₑ": 16, "effective_density_of_conduction_states_at_300_K_per_cm3": 1.6e+21, "conduction_bottom_at": "zone-boundary point k = (0.5, 0.5, 0.5)", "distance_to_the_next_conduction_band_eV": 0.15, "hole_mass_mₑ": "over 50", "hole_masses_by_direction_mₑ": {"at 6° from b": 26, "at 9° from the normal to the ab plane": "over 50", "at 7° from the normal to the bc plane": "over 50"}, "hole_density_of_states_mass_mₑ": 18, "effective_density_of_valence_states_at_300_K_per_cm3": 1.9e+21, "valence_top_at": "zone-boundary point k = (0, 0.5, 0.5)", "distance_to_the_next_valence_band_eV": 0.0}, "structure": {"cell": {"a": 9.127, "b": 9.265, "c": 9.326, "alpha": 77.93, "beta": 88.15, "gamma": 87.01}, "sites": [["N", "2i", 0.1557, 0.1174, 0.2872], ["H", "2i", 0.0147, 0.7273, 0.7645], ["H", "2i", 0.0354, 0.0973, 0.1074], ["H", "2i", 0.0495, 0.8417, 0.3757], ["H", "2i", 0.0679, 0.1418, 0.7755], ["H", "2i", 0.0656, 0.425, 0.4084], ["H", "2i", 0.095, 0.0186, 0.6566], ["H", "2i", 0.1834, 0.9656, 0.1517], ["H", "2i", 0.2819, 0.3293, 0.5671], ["H", "2i", 0.3294, 0.9665, 0.345], ["H", "2i", 0.4169, 0.0999, 0.5338], ["Al", "2i", 0.1645, 0.6328, 0.0703], ["Al", "2i", 0.3696, 0.6039, 0.6609], ["Al", "2i", 0.4375, 0.1312, 0.9062], ["C", "2i", 0.0111, 0.0802, 0.7083], ["C", "2i", 0.0818, 0.2433, 0.3018], ["C", "2i", 0.0924, 0.0235, 0.1965], ["C", "2i", 0.127, 0.3241, 0.3993], ["C", "2i", 0.248, 0.2721, 0.4848], ["C", "2i", 0.2761, 0.0675, 0.3658], ["C", "2i", 0.3238, 0.1431, 0.4667], ["P", "2i", 0.189, 0.3909, 0.8957], ["P", "2i", 0.3496, 0.8316, 0.8609], ["P", "2i", 0.3827, 0.6418, 0.321], ["O", "2i", 0.0231, 0.3726, 0.8946], ["O", "2i", 0.1951, 0.7818, 0.9244], ["O", "2i", 0.224, 0.4665, 0.0219], ["O", "2i", 0.2299, 0.4936, 0.7486], ["O", "2i", 0.2452, 0.6561, 0.2286], ["O", "2i", 0.2668, 0.2417, 0.9128], ["O", "2i", 0.3257, 0.6485, 0.4764], ["O", "2i", 0.3488, 0.9985, 0.8131], ["O", "2i", 0.3754, 0.7668, 0.7218], ["O", "2i", 0.46, 0.4904, 0.3219], ["O", "2i", 0.4623, 0.7653, 0.9767], ["O", "2i", 0.4871, 0.7647, 0.2691], ["F", "2i", 0.3957, 0.9993, 0.0807]], "relaxed_in": "r²SCAN+rVV10", "starting_structure": "a measured one from the Crystallography Open Database"}, "ground_state": {"method": "r²SCAN+rVV10", "program": "dft", "energy_above_hull_meV_per_atom": 82, "magnetic_order": "none"}, "notes_on_the_results": {"notes": ["Electrons, whose edge lies at the zone-boundary point k = (0.5, 0.5, 0.5): 45.3 mₑ at 6° from a, 170 at 8° from the normal to the ac plane and 450 at 6° from c, with a harmonic mean of 100. Their density-of-states mass, with all bands and valleys, is 16.1 mₑ. At the edge's own wavevector, the next band lies 0.21 eV higher. Among the states within 0.1 eV of the edge, that vertical distance falls to about 0.15 eV.", "The valence band comes within 0.02 eV of its top at the zone-boundary point k = (0.5, 0.5, 0.5) too.", "Holes, whose edge lies at the zone-boundary point k = (0, 0.5, 0.5): 26.2 mₑ at 6° from b, 83 at 9° from the normal to the ab plane and 230 at 7° from the normal to the bc plane, with a harmonic mean of 55. Their band comes within 0.02 eV of that edge at the zone-boundary point k = (0.5, 0.5, 0.5), where the gap counts as direct. Their density-of-states mass, with all bands and valleys, is 18.1 mₑ. At the edge's own wavevector, the next band lies 0.03 eV lower. Among the states within 0.1 eV of the edge, that vertical distance falls to zero.", "HSE06 puts the conduction bottom at zone-boundary point k = (0.5, 0.5, 0), so the electrons' masses may differ from these.", "HSE06 puts the valence top at zone-boundary point k = (0.5, 0.5, 0), so the holes' masses may differ from these."], "on_the_method": {"known_error": "We have no test on bands as narrow as its electrons' and holes', whose masses depend strongly on the functional, and whose real carriers often hop as small polarons."}}, "run_times": {"this_property": ["r²SCAN+rVV10 single point with band energies, 4 runs (74 atoms, 18 k-points): from 29 s (bands at 42 k-points) to 1.9 min (bands at 320 k-points) on 16 vCPUs (AMD EPYC), summing to 5.4 min.", "BoltzTraP2, band interpolation and Boltzmann transport (74 atoms, 10 bands, 158 irreducible k-points): 3 s on 4 vCPUs (Intel Xeon).", "Together these used 87 vCPU-minutes."]}}